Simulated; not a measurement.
{"series": "H₂ molecules in amorphous In–Ga–Zn oxides with Ga:Zn = 1:2", "what_changes": "In's share of the cations, and the rate of cooling where the members' names differ in it", "about": "These values are gathered from the members' own records, and the series may have further members that aren't given here. A pair of members is compared in the methods that have both. The methods disagree on it if two put it in opposite orders, each by more than any stated margin, and it's otherwise too close to tell if one is within that margin. Signs are counted likewise. A percentage is null where the mean size is within the margin. Agreement between methods doesn't show that they're right.", "quantities": [{"quantity": "the mean over sites of the formation energy at charge 0, where H₂ stays whole, in eV", "methods_and_checks": ["Plane-wave PAW DFT, in periodic amorphous cells of about 72 metal atoms that a learned potential quenched and r²SCAN relaxed. r²SCAN found the structures, and the hybrids are single points there. DD-PBE0 has 1/ε∞ of exact exchange, and HISS is a double range-separated hybrid. \"HSE06, relaxed\" is no single point, but has each structure converged again in HSE06. At each charge DFT relaxed starting structures about the site, and for a full shell that stayed there a learned potential proposed more. The lowest form at the site was taken, which needn't be the lowest in the cell. Where hops were searched, it then settled, step by step, into any lower minimum that it reaches with its electrons kept, either over less than 0.2 eV or, if that minimum is no hop away, by a way no higher than its lowest hop. Values are for the settled form unless they say otherwise. Only intact H₂ was searched, and a split pair may lie lower. Its turning is treated as a harmonic vibration, which is crude in a wide void. A formation energy has the Fermi level at the conduction edge, counts O from ½O₂ and H from ½H₂ at rest, and has Kumagai and Oba's correction for a charge's images. A level (q/q′) is the Fermi level at which those charges tie. Levels are counted from the same method's conduction edge in the perfect cell, with its atoms at rest, so a negative one is in the gap and a positive one in the band. A site that has no such form, as one that traps nothing, has no value. Two sites of a cell that give the same values, as where they lead to one form, count once. The methods share their sites, so they can agree on a difference that is only the sites' scatter, and the margin is only about one standard error of a difference. From each method's conduction edge, 29 levels lay on average 0.57 eV higher in r²SCAN than in the RPA with G₀W₀'s edge, and 0.40 higher in HSE06 (19 and 14% of G₀W₀'s gap). DD-PBE0's and HISS's differed from the RPA's by 2 and 5% of it (root mean squares), though their gaps are 17% wider. In a larger sample r²SCAN's offset from the RPA was about 60% greater in Ga₂O₃ than in In-rich films, and HSE06's 35% (from seven and eight levels), so both probably understate a fall in levels with Ga. Shallow forms may ionise in a larger cell, and are commonest in films with little Ga. We found no measured energy of H₂ in such a film, so that is unchecked. In crystalline ZnO, r²SCAN's harmonic H–H stretch was 1.4% under the one that measured lines imply."], "members": [{"member": "In:Ga:Zn = 0:1:2, cooled at 30 K/ps", "note": "Over 7 of 7 sites, with a standard error of about 0.03.", "r²SCAN": -0.03, "HSE06": 0.07, "DD-PBE0": 0.06, "HISS": 0.03, "HSE06, relaxed": 0.07}, {"member": "In:Ga:Zn = 1:3:6, cooled at 10 K/ps", "note": "Over 7 of 8 sites, with a standard error of about 0.04.", "r²SCAN": 0.04, "HSE06": 0.14, "DD-PBE0": 0.13, "HISS": 0.09, "HSE06, relaxed": 0.14}, {"member": "In:Ga:Zn = 1:1:2, cooled at 30 K/ps", "note": "Over 7 of 8 sites, with a standard error of about 0.06.", "r²SCAN": 0.11, "HSE06": 0.21, "DD-PBE0": 0.2, "HISS": 0.15, "HSE06, relaxed": 0.21}, {"member": "In:Ga:Zn = 2:1:2, cooled at 10 K/ps", "note": "Over 4 of 7 sites, with a standard error of about 0.06.", "r²SCAN": 0.16, "HSE06": 0.26, "DD-PBE0": 0.25, "HISS": 0.19, "HSE06, relaxed": 0.26}, {"member": "In:Ga:Zn = 3:1:2, cooled at 10 K/ps", "note": "Over 6 of 7 sites, with a standard error of about 0.07.", "r²SCAN": 0.13, "HSE06": 0.23, "DD-PBE0": 0.22, "HISS": 0.17, "HSE06, relaxed": 0.24}], "agreement": {"margin": 0.09, "all methods": {"on_each_member's_sign": {"agree": 3, "disagree": 0, "too_close_to_tell": 2}, "on_each_pair's_order": {"agree": 4, "disagree": 0, "too_close_to_tell": 6}}, "HSE06 against r²SCAN": {"on_each_member's_sign": {"agree": 3, "disagree": 0, "too_close_to_tell": 2}, "on_each_pair's_order": {"agree": 4, "disagree": 0, "too_close_to_tell": 6}, "mean_difference": 0.1, "mean_absolute_difference_as_percent_of_the_mean_size": 106.4, "mean_absolute_difference_in_changes_between_members_as_percent_of_their_mean_size": 0.0}, "DD-PBE0 against r²SCAN": {"on_each_member's_sign": {"agree": 3, "disagree": 0, "too_close_to_tell": 2}, "on_each_pair's_order": {"agree": 4, "disagree": 0, "too_close_to_tell": 6}, "mean_difference": 0.09, "mean_absolute_difference_as_percent_of_the_mean_size": 95.7, "mean_absolute_difference_in_changes_between_members_as_percent_of_their_mean_size": 0.0}, "HISS against r²SCAN": {"on_each_member's_sign": {"agree": 3, "disagree": 0, "too_close_to_tell": 2}, "on_each_pair's_order": {"agree": 4, "disagree": 0, "too_close_to_tell": 6}, "mean_difference": 0.044, "mean_absolute_difference_as_percent_of_the_mean_size": 46.8, "mean_absolute_difference_in_changes_between_members_as_percent_of_their_mean_size": 14.9}, "HSE06, relaxed against r²SCAN": {"on_each_member's_sign": {"agree": 3, "disagree": 0, "too_close_to_tell": 2}, "on_each_pair's_order": {"agree": 4, "disagree": 0, "too_close_to_tell": 6}, "mean_difference": 0.102, "mean_absolute_difference_as_percent_of_the_mean_size": 108.5, "mean_absolute_difference_in_changes_between_members_as_percent_of_their_mean_size": 4.3}}}, {"quantity": "the mean over sites of the barrier of the lowest hop found at charge 0 (from H₂ to one H on metal and a hydroxyl), in eV", "methods_and_checks": ["Plane-wave PAW DFT, in periodic amorphous cells of about 72 metal atoms that a learned potential quenched and r²SCAN relaxed. r²SCAN found the structures, and the hybrids are single points there. DD-PBE0 has 1/ε∞ of exact exchange, and HISS is a double range-separated hybrid. \"HSE06, relaxed\" is no single point, but has each structure converged again in HSE06. At each charge DFT relaxed starting structures about the site, and for a full shell that stayed there a learned potential proposed more. The lowest form at the site was taken, which needn't be the lowest in the cell. Where hops were searched, it then settled, step by step, into any lower minimum that it reaches with its electrons kept, either over less than 0.2 eV or, if that minimum is no hop away, by a way no higher than its lowest hop. Values are for the settled form unless they say otherwise. Only intact H₂ was searched, and a split pair may lie lower. Its turning is treated as a harmonic vibration, which is crude in a wide void. A hop moves an O or H by over 1.5 Å to another site, or changes what an H is bonded to. It keeps any trapped electrons at every minimum and saddle on its way, and in r²SCAN has a barrier back of at least 0.15 eV. Its barrier is r²SCAN's highest saddle over the start, with no zero-point energy or correction for images. Where it has several, those within 0.1 eV of that one were tested too, and some lower ones, as where its prefactor is large. Its rate adds the waiting time over any of them that lengthens the wait by a quarter or more in some method. An untested one may still be the slowest. A rate is along that one way, and counts no time in any minimum but the start. A hop's end may fall further. A single hop may be undone, so these aren't the activation energies of diffusion. A hop is a site's lowest of its sort in r²SCAN, even where the defect would sooner ionise. A site has no value where none of that sort was converged, and may have none where its search suggests a lower one, so those that have one needn't be typical. Nor has it one in a method in which the hop is shallow, with a filled level at its start or a counted saddle over the conduction edge or within 0.3 eV of it. Two sites of a cell that give the same values, as where they lead to one form, count once. The methods share their sites, so they can agree on a difference that is only the sites' scatter, and the margin is only about one standard error of a difference. Against the RPA at the same structures, 36 barriers of defects with H were on average 12% lower in r²SCAN, and 7 to 8% in HSE06 and DD-PBE0, while HISS's scattered by 12%. For 24 of bare vacancies, the root mean square difference was 5% in HSE06 and DD-PBE0, 10% in r²SCAN and 14% in HISS. Converged again in cells eight times as large, in r²SCAN at the lower cutoff, 61 barriers moved by 0.10 eV (root mean square; 12% of their mean), and most where the defect rearranges the film widely. Nine more had saddles whose filled level lay over r²SCAN's conduction edge or within 0.3 eV of it, and at least four of those ionised. Even with their electrons kept at the defect, the nine fell by 25% on average (17% in HSE06 at those structures), and two by over 75%. We found no measured barrier or rate that is known to be this defect's, so these values are unchecked. Models of films' anneals and transistors' drift that were built on like calculations have missed their tests against measurements."], "members": [{"member": "In:Ga:Zn = 0:1:2, cooled at 30 K/ps", "note": "Over 7 of 7 sites, with a standard error of about 0.08.", "r²SCAN": 0.46, "HSE06": 0.46, "DD-PBE0": 0.47, "HISS": 0.51, "HSE06, relaxed": 0.46}, {"member": "In:Ga:Zn = 1:3:6, cooled at 10 K/ps", "note": "Over 7 of 8 sites, with a standard error of about 0.11.", "r²SCAN": 0.5, "HSE06": 0.51, "DD-PBE0": 0.52, "HISS": 0.58, "HSE06, relaxed": 0.51}, {"member": "In:Ga:Zn = 1:1:2, cooled at 30 K/ps", "note": "Over 7 of 8 sites, with a standard error of about 0.03.", "r²SCAN": 0.5, "HSE06": 0.51, "DD-PBE0": 0.52, "HISS": 0.57, "HSE06, relaxed": 0.51}, {"member": "In:Ga:Zn = 2:1:2, cooled at 10 K/ps", "note": "Over 4 of 7 sites, with a standard error of about 0.02.", "r²SCAN": 0.41, "HSE06": 0.4, "DD-PBE0": 0.42, "HISS": 0.52, "HSE06, relaxed": 0.4}, {"member": "In:Ga:Zn = 3:1:2, cooled at 10 K/ps", "note": "Over 6 of 7 sites, with a standard error of about 0.10.", "r²SCAN": 0.55, "HSE06": 0.57, "DD-PBE0": 0.57, "HISS": 0.66, "HSE06, relaxed": 0.57}], "agreement": {"margin": 0.16, "all methods": {"on_each_member's_sign": {"agree": 5, "disagree": 0}, "on_each_pair's_order": {"agree": 0, "disagree": 0, "too_close_to_tell": 10}}, "HSE06 against r²SCAN": {"on_each_member's_sign": {"agree": 5, "disagree": 0}, "on_each_pair's_order": {"agree": 0, "disagree": 0, "too_close_to_tell": 10}, "mean_difference": 0.006, "mean_absolute_difference_as_percent_of_the_mean_size": 2.1, "mean_absolute_difference_in_changes_between_members_as_percent_of_their_mean_size": null}, "DD-PBE0 against r²SCAN": {"on_each_member's_sign": {"agree": 5, "disagree": 0}, "on_each_pair's_order": {"agree": 0, "disagree": 0, "too_close_to_tell": 10}, "mean_difference": 0.016, "mean_absolute_difference_as_percent_of_the_mean_size": 3.3, "mean_absolute_difference_in_changes_between_members_as_percent_of_their_mean_size": null}, "HISS against r²SCAN": {"on_each_member's_sign": {"agree": 5, "disagree": 0}, "on_each_pair's_order": {"agree": 0, "disagree": 0, "too_close_to_tell": 10}, "mean_difference": 0.084, "mean_absolute_difference_as_percent_of_the_mean_size": 17.4, "mean_absolute_difference_in_changes_between_members_as_percent_of_their_mean_size": null}, "HSE06, relaxed against r²SCAN": {"on_each_member's_sign": {"agree": 5, "disagree": 0}, "on_each_pair's_order": {"agree": 0, "disagree": 0, "too_close_to_tell": 10}, "mean_difference": 0.006, "mean_absolute_difference_as_percent_of_the_mean_size": 2.1, "mean_absolute_difference_in_changes_between_members_as_percent_of_their_mean_size": null}}}, {"quantity": "the mean over sites of log10 of the rate per second of the lowest hop found at charge 0 (from H₂ to one H on metal and a hydroxyl), at 400 °C", "methods_and_checks": ["Plane-wave PAW DFT, in periodic amorphous cells of about 72 metal atoms that a learned potential quenched and r²SCAN relaxed. r²SCAN found the structures, and the hybrids are single points there. DD-PBE0 has 1/ε∞ of exact exchange, and HISS is a double range-separated hybrid. \"HSE06, relaxed\" is no single point, but has each structure converged again in HSE06. At each charge DFT relaxed starting structures about the site, and for a full shell that stayed there a learned potential proposed more. The lowest form at the site was taken, which needn't be the lowest in the cell. Where hops were searched, it then settled, step by step, into any lower minimum that it reaches with its electrons kept, either over less than 0.2 eV or, if that minimum is no hop away, by a way no higher than its lowest hop. Values are for the settled form unless they say otherwise. Only intact H₂ was searched, and a split pair may lie lower. Its turning is treated as a harmonic vibration, which is crude in a wide void. A hop moves an O or H by over 1.5 Å to another site, or changes what an H is bonded to. It keeps any trapped electrons at every minimum and saddle on its way, and in r²SCAN has a barrier back of at least 0.15 eV. Its barrier is r²SCAN's highest saddle over the start, with no zero-point energy or correction for images. Where it has several, those within 0.1 eV of that one were tested too, and some lower ones, as where its prefactor is large. Its rate adds the waiting time over any of them that lengthens the wait by a quarter or more in some method. An untested one may still be the slowest. A rate is along that one way, and counts no time in any minimum but the start. A hop's end may fall further. A single hop may be undone, so these aren't the activation energies of diffusion. A hop is a site's lowest of its sort in r²SCAN, even where the defect would sooner ionise. A site has no value where none of that sort was converged, and may have none where its search suggests a lower one, so those that have one needn't be typical. Nor has it one in a method in which the hop is shallow, with a filled level at its start or a counted saddle over the conduction edge or within 0.3 eV of it. Rates are from harmonic transition-state theory with quantum modes and no thermal expansion, times Skodje and Truhlar's tunnelling factor for a parabolic barrier. A prefactor is one saddle's rate divided by exp(−barrier/kT), so it includes the zero-point energy, which the barrier leaves out. Every method's rate has r²SCAN's prefactor, in which any other mode within 15 cm⁻¹ of zero counts as 15. Two sites of a cell that give the same values, as where they lead to one form, count once. The methods share their sites, so they can agree on a difference that is only the sites' scatter, and the margin is only about one standard error of a difference. Against the RPA at the same structures, 36 barriers of defects with H were on average 12% lower in r²SCAN, and 7 to 8% in HSE06 and DD-PBE0, while HISS's scattered by 12%. For 24 of bare vacancies, the root mean square difference was 5% in HSE06 and DD-PBE0, 10% in r²SCAN and 14% in HISS. Converged again in cells eight times as large, in r²SCAN at the lower cutoff, 61 barriers moved by 0.10 eV (root mean square; 12% of their mean), and most where the defect rearranges the film widely. Nine more had saddles whose filled level lay over r²SCAN's conduction edge or within 0.3 eV of it, and at least four of those ionised. Even with their electrons kept at the defect, the nine fell by 25% on average (17% in HSE06 at those structures), and two by over 75%. We found no measured barrier or rate that is known to be this defect's, so these values are unchecked. Models of films' anneals and transistors' drift that were built on like calculations have missed their tests against measurements."], "members": [{"member": "In:Ga:Zn = 0:1:2, cooled at 30 K/ps", "note": "Over 7 of 7 sites, with a standard error of about 0.54.", "r²SCAN": 8.3, "HSE06": 8.3, "DD-PBE0": 8.2, "HISS": 7.9, "HSE06, relaxed": 8.3}, {"member": "In:Ga:Zn = 1:3:6, cooled at 10 K/ps", "note": "Over 7 of 8 sites, with a standard error of about 0.84.", "r²SCAN": 8.2, "HSE06": 8.2, "DD-PBE0": 8.1, "HISS": 7.6, "HSE06, relaxed": 8.1}, {"member": "In:Ga:Zn = 1:1:2, cooled at 30 K/ps", "note": "Over 7 of 8 sites, with a standard error of about 0.52.", "r²SCAN": 8.4, "HSE06": 8.3, "DD-PBE0": 8.3, "HISS": 7.8, "HSE06, relaxed": 8.3}, {"member": "In:Ga:Zn = 2:1:2, cooled at 10 K/ps", "note": "Over 4 of 7 sites, with a standard error of about 0.21.", "r²SCAN": 9.5, "HSE06": 9.6, "DD-PBE0": 9.5, "HISS": 8.7, "HSE06, relaxed": 9.6}, {"member": "In:Ga:Zn = 3:1:2, cooled at 10 K/ps", "note": "Over 6 of 7 sites, with a standard error of about 0.68.", "r²SCAN": 8.1, "HSE06": 8.0, "DD-PBE0": 7.9, "HISS": 7.3, "HSE06, relaxed": 8.0}], "agreement": {"margin": 1.19, "all methods": {"on_each_member's_sign": {"agree": 5, "disagree": 0}, "on_each_pair's_order": {"agree": 1, "disagree": 0, "too_close_to_tell": 9}}, "HSE06 against r²SCAN": {"on_each_member's_sign": {"agree": 5, "disagree": 0}, "on_each_pair's_order": {"agree": 3, "disagree": 0, "too_close_to_tell": 7}, "mean_difference": -0.02, "mean_absolute_difference_as_percent_of_the_mean_size": 0.7, "mean_absolute_difference_in_changes_between_members_as_percent_of_their_mean_size": null}, "DD-PBE0 against r²SCAN": {"on_each_member's_sign": {"agree": 5, "disagree": 0}, "on_each_pair's_order": {"agree": 3, "disagree": 0, "too_close_to_tell": 7}, "mean_difference": -0.1, "mean_absolute_difference_as_percent_of_the_mean_size": 1.2, "mean_absolute_difference_in_changes_between_members_as_percent_of_their_mean_size": null}, "HISS against r²SCAN": {"on_each_member's_sign": {"agree": 5, "disagree": 0}, "on_each_pair's_order": {"agree": 1, "disagree": 0, "too_close_to_tell": 9}, "mean_difference": -0.64, "mean_absolute_difference_as_percent_of_the_mean_size": 7.5, "mean_absolute_difference_in_changes_between_members_as_percent_of_their_mean_size": null}, "HSE06, relaxed against r²SCAN": {"on_each_member's_sign": {"agree": 5, "disagree": 0}, "on_each_pair's_order": {"agree": 3, "disagree": 0, "too_close_to_tell": 7}, "mean_difference": -0.04, "mean_absolute_difference_as_percent_of_the_mean_size": 0.9, "mean_absolute_difference_in_changes_between_members_as_percent_of_their_mean_size": null}}}, {"quantity": "the mean over sites of the barrier of the lowest hop found at charge 0 (H₂ moves to another place), in eV", "methods_and_checks": ["Plane-wave PAW DFT, in periodic amorphous cells of about 72 metal atoms that a learned potential quenched and r²SCAN relaxed. r²SCAN found the structures, and the hybrids are single points there. DD-PBE0 has 1/ε∞ of exact exchange, and HISS is a double range-separated hybrid. \"HSE06, relaxed\" is no single point, but has each structure converged again in HSE06. At each charge DFT relaxed starting structures about the site, and for a full shell that stayed there a learned potential proposed more. The lowest form at the site was taken, which needn't be the lowest in the cell. Where hops were searched, it then settled, step by step, into any lower minimum that it reaches with its electrons kept, either over less than 0.2 eV or, if that minimum is no hop away, by a way no higher than its lowest hop. Values are for the settled form unless they say otherwise. Only intact H₂ was searched, and a split pair may lie lower. Its turning is treated as a harmonic vibration, which is crude in a wide void. A hop moves an O or H by over 1.5 Å to another site, or changes what an H is bonded to. It keeps any trapped electrons at every minimum and saddle on its way, and in r²SCAN has a barrier back of at least 0.15 eV. Its barrier is r²SCAN's highest saddle over the start, with no zero-point energy or correction for images. Where it has several, those within 0.1 eV of that one were tested too, and some lower ones, as where its prefactor is large. Its rate adds the waiting time over any of them that lengthens the wait by a quarter or more in some method. An untested one may still be the slowest. A rate is along that one way, and counts no time in any minimum but the start. A hop's end may fall further. A single hop may be undone, so these aren't the activation energies of diffusion. A hop is a site's lowest of its sort in r²SCAN, even where the defect would sooner ionise. A site has no value where none of that sort was converged, and may have none where its search suggests a lower one, so those that have one needn't be typical. Nor has it one in a method in which the hop is shallow, with a filled level at its start or a counted saddle over the conduction edge or within 0.3 eV of it. Two sites of a cell that give the same values, as where they lead to one form, count once. The methods share their sites, so they can agree on a difference that is only the sites' scatter, and the margin is only about one standard error of a difference. Against the RPA at the same structures, 36 barriers of defects with H were on average 12% lower in r²SCAN, and 7 to 8% in HSE06 and DD-PBE0, while HISS's scattered by 12%. For 24 of bare vacancies, the root mean square difference was 5% in HSE06 and DD-PBE0, 10% in r²SCAN and 14% in HISS. Converged again in cells eight times as large, in r²SCAN at the lower cutoff, 61 barriers moved by 0.10 eV (root mean square; 12% of their mean), and most where the defect rearranges the film widely. Nine more had saddles whose filled level lay over r²SCAN's conduction edge or within 0.3 eV of it, and at least four of those ionised. Even with their electrons kept at the defect, the nine fell by 25% on average (17% in HSE06 at those structures), and two by over 75%. We found no measured barrier or rate that is known to be this defect's, so these values are unchecked. Models of films' anneals and transistors' drift that were built on like calculations have missed their tests against measurements."], "members": [{"member": "In:Ga:Zn = 0:1:2, cooled at 30 K/ps", "note": "Over 7 of 7 sites, with a standard error of about 0.12.", "r²SCAN": 0.86, "HSE06": 0.87, "DD-PBE0": 0.85, "HISS": 0.84, "HSE06, relaxed": 0.87}, {"member": "In:Ga:Zn = 1:3:6, cooled at 10 K/ps", "note": "Over 7 of 8 sites, with a standard error of about 0.14.", "r²SCAN": 0.96, "HSE06": 0.96, "DD-PBE0": 0.96, "HISS": 0.99, "HSE06, relaxed": 0.96}, {"member": "In:Ga:Zn = 1:1:2, cooled at 30 K/ps", "note": "Over 7 of 8 sites, with a standard error of about 0.17.", "r²SCAN": 0.89, "HSE06": 0.9, "DD-PBE0": 0.9, "HISS": 0.93, "HSE06, relaxed": 0.9}, {"member": "In:Ga:Zn = 2:1:2, cooled at 10 K/ps", "note": "Over 4 of 7 sites, with a standard error of about 0.14.", "r²SCAN": 0.73, "HSE06": 0.73, "DD-PBE0": 0.73, "HISS": 0.75, "HSE06, relaxed": 0.73}, {"member": "In:Ga:Zn = 3:1:2, cooled at 10 K/ps", "note": "Over 6 of 7 sites, with a standard error of about 0.19.", "r²SCAN": 0.97, "HSE06": 0.95, "DD-PBE0": 0.95, "HISS": 0.94, "HSE06, relaxed": 0.94}], "agreement": {"margin": 0.27, "all methods": {"on_each_member's_sign": {"agree": 5, "disagree": 0}, "on_each_pair's_order": {"agree": 0, "disagree": 0, "too_close_to_tell": 10}}, "HSE06 against r²SCAN": {"on_each_member's_sign": {"agree": 5, "disagree": 0}, "on_each_pair's_order": {"agree": 0, "disagree": 0, "too_close_to_tell": 10}, "mean_difference": 0.0, "mean_absolute_difference_as_percent_of_the_mean_size": 0.9, "mean_absolute_difference_in_changes_between_members_as_percent_of_their_mean_size": null}, "DD-PBE0 against r²SCAN": {"on_each_member's_sign": {"agree": 5, "disagree": 0}, "on_each_pair's_order": {"agree": 0, "disagree": 0, "too_close_to_tell": 10}, "mean_difference": -0.004, "mean_absolute_difference_as_percent_of_the_mean_size": 0.9, "mean_absolute_difference_in_changes_between_members_as_percent_of_their_mean_size": null}, "HISS against r²SCAN": {"on_each_member's_sign": {"agree": 5, "disagree": 0}, "on_each_pair's_order": {"agree": 0, "disagree": 0, "too_close_to_tell": 10}, "mean_difference": 0.008, "mean_absolute_difference_as_percent_of_the_mean_size": 3.2, "mean_absolute_difference_in_changes_between_members_as_percent_of_their_mean_size": null}, "HSE06, relaxed against r²SCAN": {"on_each_member's_sign": {"agree": 5, "disagree": 0}, "on_each_pair's_order": {"agree": 0, "disagree": 0, "too_close_to_tell": 10}, "mean_difference": -0.002, "mean_absolute_difference_as_percent_of_the_mean_size": 1.1, "mean_absolute_difference_in_changes_between_members_as_percent_of_their_mean_size": null}}}, {"quantity": "the mean over sites of log10 of the rate per second of the lowest hop found at charge 0 (H₂ moves to another place), at 400 °C", "methods_and_checks": ["Plane-wave PAW DFT, in periodic amorphous cells of about 72 metal atoms that a learned potential quenched and r²SCAN relaxed. r²SCAN found the structures, and the hybrids are single points there. DD-PBE0 has 1/ε∞ of exact exchange, and HISS is a double range-separated hybrid. \"HSE06, relaxed\" is no single point, but has each structure converged again in HSE06. At each charge DFT relaxed starting structures about the site, and for a full shell that stayed there a learned potential proposed more. The lowest form at the site was taken, which needn't be the lowest in the cell. Where hops were searched, it then settled, step by step, into any lower minimum that it reaches with its electrons kept, either over less than 0.2 eV or, if that minimum is no hop away, by a way no higher than its lowest hop. Values are for the settled form unless they say otherwise. Only intact H₂ was searched, and a split pair may lie lower. Its turning is treated as a harmonic vibration, which is crude in a wide void. A hop moves an O or H by over 1.5 Å to another site, or changes what an H is bonded to. It keeps any trapped electrons at every minimum and saddle on its way, and in r²SCAN has a barrier back of at least 0.15 eV. Its barrier is r²SCAN's highest saddle over the start, with no zero-point energy or correction for images. Where it has several, those within 0.1 eV of that one were tested too, and some lower ones, as where its prefactor is large. Its rate adds the waiting time over any of them that lengthens the wait by a quarter or more in some method. An untested one may still be the slowest. A rate is along that one way, and counts no time in any minimum but the start. A hop's end may fall further. A single hop may be undone, so these aren't the activation energies of diffusion. A hop is a site's lowest of its sort in r²SCAN, even where the defect would sooner ionise. A site has no value where none of that sort was converged, and may have none where its search suggests a lower one, so those that have one needn't be typical. Nor has it one in a method in which the hop is shallow, with a filled level at its start or a counted saddle over the conduction edge or within 0.3 eV of it. Rates are from harmonic transition-state theory with quantum modes and no thermal expansion, times Skodje and Truhlar's tunnelling factor for a parabolic barrier. A prefactor is one saddle's rate divided by exp(−barrier/kT), so it includes the zero-point energy, which the barrier leaves out. Every method's rate has r²SCAN's prefactor, in which any other mode within 15 cm⁻¹ of zero counts as 15. Two sites of a cell that give the same values, as where they lead to one form, count once. The methods share their sites, so they can agree on a difference that is only the sites' scatter, and the margin is only about one standard error of a difference. Against the RPA at the same structures, 36 barriers of defects with H were on average 12% lower in r²SCAN, and 7 to 8% in HSE06 and DD-PBE0, while HISS's scattered by 12%. For 24 of bare vacancies, the root mean square difference was 5% in HSE06 and DD-PBE0, 10% in r²SCAN and 14% in HISS. Converged again in cells eight times as large, in r²SCAN at the lower cutoff, 61 barriers moved by 0.10 eV (root mean square; 12% of their mean), and most where the defect rearranges the film widely. Nine more had saddles whose filled level lay over r²SCAN's conduction edge or within 0.3 eV of it, and at least four of those ionised. Even with their electrons kept at the defect, the nine fell by 25% on average (17% in HSE06 at those structures), and two by over 75%. We found no measured barrier or rate that is known to be this defect's, so these values are unchecked. Models of films' anneals and transistors' drift that were built on like calculations have missed their tests against measurements."], "members": [{"member": "In:Ga:Zn = 0:1:2, cooled at 30 K/ps", "note": "Over 7 of 7 sites, with a standard error of about 0.98.", "r²SCAN": 5.4, "HSE06": 5.4, "DD-PBE0": 5.5, "HISS": 5.5, "HSE06, relaxed": 5.3}, {"member": "In:Ga:Zn = 1:3:6, cooled at 10 K/ps", "note": "Over 7 of 8 sites, with a standard error of about 1.04.", "r²SCAN": 4.7, "HSE06": 4.7, "DD-PBE0": 4.7, "HISS": 4.4, "HSE06, relaxed": 4.7}, {"member": "In:Ga:Zn = 1:1:2, cooled at 30 K/ps", "note": "Over 7 of 8 sites, with a standard error of about 1.41.", "r²SCAN": 5.5, "HSE06": 5.4, "DD-PBE0": 5.4, "HISS": 5.2, "HSE06, relaxed": 5.4}, {"member": "In:Ga:Zn = 2:1:2, cooled at 10 K/ps", "note": "Over 4 of 7 sites, with a standard error of about 1.27.", "r²SCAN": 6.9, "HSE06": 6.9, "DD-PBE0": 6.9, "HISS": 6.7, "HSE06, relaxed": 6.9}, {"member": "In:Ga:Zn = 3:1:2, cooled at 10 K/ps", "note": "Over 6 of 7 sites, with a standard error of about 1.47.", "r²SCAN": 4.6, "HSE06": 4.8, "DD-PBE0": 4.8, "HISS": 4.8, "HSE06, relaxed": 4.8}], "agreement": {"margin": 2.08, "all methods": {"on_each_member's_sign": {"agree": 5, "disagree": 0}, "on_each_pair's_order": {"agree": 1, "disagree": 0, "too_close_to_tell": 9}}, "HSE06 against r²SCAN": {"on_each_member's_sign": {"agree": 5, "disagree": 0}, "on_each_pair's_order": {"agree": 2, "disagree": 0, "too_close_to_tell": 8}, "mean_difference": 0.02, "mean_absolute_difference_as_percent_of_the_mean_size": 1.1, "mean_absolute_difference_in_changes_between_members_as_percent_of_their_mean_size": null}, "DD-PBE0 against r²SCAN": {"on_each_member's_sign": {"agree": 5, "disagree": 0}, "on_each_pair's_order": {"agree": 2, "disagree": 0, "too_close_to_tell": 8}, "mean_difference": 0.04, "mean_absolute_difference_as_percent_of_the_mean_size": 1.5, "mean_absolute_difference_in_changes_between_members_as_percent_of_their_mean_size": null}, "HISS against r²SCAN": {"on_each_member's_sign": {"agree": 5, "disagree": 0}, "on_each_pair's_order": {"agree": 1, "disagree": 0, "too_close_to_tell": 9}, "mean_difference": -0.1, "mean_absolute_difference_as_percent_of_the_mean_size": 4.1, "mean_absolute_difference_in_changes_between_members_as_percent_of_their_mean_size": null}, "HSE06, relaxed against r²SCAN": {"on_each_member's_sign": {"agree": 5, "disagree": 0}, "on_each_pair's_order": {"agree": 2, "disagree": 0, "too_close_to_tell": 8}, "mean_difference": 0.0, "mean_absolute_difference_as_percent_of_the_mean_size": 1.5, "mean_absolute_difference_in_changes_between_members_as_percent_of_their_mean_size": null}}}]}